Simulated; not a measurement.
{"formula": "FeNi3", "space_group": "Pm-3m", "property": "dilute substitutional solute", "of": {"solute": "Cr"}, "method": {"name": "r²SCAN supercell, relaxed in a fixed cell and corrected for its strain", "program": "dft", "known_error": "In pure non-magnetic metals, plain r²SCAN missed 22 measured heats of solution by 0.13 eV on average and up to 0.5, 32 changes of volume by 0.6 Å³ and up to 3.8, with transition metals' the worst, and 18 bindings with a vacancy by 0.07 eV and up to 0.2, and all three heats at saturation were 0.3 to 0.7 eV too high; no compound was checked; no magnet was checked in this functional."}, "notes": ["One atom of Cr took the place of one of Fe or Ni in a ferromagnetic supercell of 64 atoms that repeats every 9.9 Å, and the atoms were relaxed in the fixed cell. Each of two unlike sites was calculated.", "No site between the atoms was calculated. Each relaxation kept its starting symmetry, so a lower form with less would have been missed. Zero-point motion and the entropy of vibrations are left out.", "The remaining notes are on the crystal's structure and ground state.", "r²SCAN can give a metal moments that are too large, or that the real one lacks, and can choose the wrong order."], "structure": {"cell": {"a": 3.514}, "sites": [["Fe", "1a", 0, 0, 0], ["Ni", "3c", 0, 0.5, 0.5]], "relaxed_in": "r²SCAN", "starting_structure": "a measured one from the Crystallography Open Database"}, "values": {"replaces": "Fe", "heat_of_solution_from_its_element_eV": 0.02, "chemical_potential_of_the_replaced_atom_for_that_heat_from_its_element_eV": -0.51, "heat_of_solution_at_saturation_eV": 0.02, "change_of_volume_Å3_per_solute_atom": 1.5, "solute_moment_μB": 2.8}, "ground_state": {"method": "r²SCAN", "program": "dft", "energy_above_hull_meV_per_atom": 0, "magnetic_order": "ferromagnetic"}, "notes_on_the_results": {"notes": ["Its heat of solution on Fe is 0.02 eV, counted from antiferromagnetic bcc Cr (space group Im-3m). That is for the growth of the host that favours the solute most, with a chemical potential, counted from the element at 0 K, of −0.51 eV for Fe, in equilibrium with solid FeNi₈ from Alexandria. It would be 0.60 eV on Ni, in the growth that favours each. None of the compounds of Cr that were calculated would form first in that growth, so the heat at saturation is the same. With little or no cost even then, it may dissolve far beyond the dilute limit, or form a compound that isn't listed. r²SCAN puts the magnetic metal Cr too low in energy beside many of its compounds, so a heat that is counted from it may be some tenths of an eV too high, above all where the solute loses its moment.", "Relaxing moves the nearest atoms: 12 Ni by 0.02 Å outwards on average. By the cell's stress and the host's bulk modulus, each atom of Cr would swell the crystal by 1.5 Å³, or 14% of a mean atom's volume. The Cr has a moment of 2.80 μB, along the host's. It changes the crystal's net moment by −0.38 μB."]}, "run_times": {"this_property": ["Choice of a supercell: 2 s on 16 vCPUs (Intel Xeon).", "r²SCAN single point, 3 runs (4 atoms, 3,456 k-points, spin-polarised): 9 to 12 s each on 4 vCPUs (AMD EPYC), summing to 31 s.", "r²SCAN single point, 6 runs (64 atoms, spin-polarised): from 30 s (3×3×3 k-mesh) to 3.8 min (6×6×6 k-mesh) on 16 vCPUs, summing to 8.6 min.", "r²SCAN relaxation in a fixed cell, 4 runs (64 atoms, 3×3×3 k-mesh, spin-polarised, 4 steps): 40 to 73 s each on 16 vCPUs (AMD EPYC), summing to 3.9 min.", "Together these used 3.4 vCPU-hours.", "Its runs, timed or not, include those on the perfect crystal, but not any shared ones behind its elements' energies and its competing phases."]}}